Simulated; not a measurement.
{"formula": "Sc4Rh7Sb6", "space_group": "Im-3m", "property": "optical response and colour of a metal", "method": {"name": "r²SCAN", "program": "dft", "known_error": "In our tests on 21 metals, its reflectance near 633 nm missed the measured one by 4 percentage points in the median, but by 19 to 28 in copper, TiN and AuAl₂, and in an earlier test by 38 in VN."}, "notes": ["The spectrum is that of independent particles, without local fields or spin–orbit coupling. The free electrons' damping isn't calculated, but taken as 0.1 eV. The transitions between bands are smeared by 0.1 eV, and their lifetimes, which would smooth peaks and dips, are left out.", "A reflectance is a flat surface's at normal incidence, and the colour is that of its mirror reflection in daylight. They and ε are means over polarisations. The film is free-standing and has that mean ε, and the sunlight is AM1.5G. The sphere is far smaller than the wavelength, and a value for a range is a mean over photon energy. The dip is the lowest clear local minimum from 390 to 750 nm, and its place is only rough.", "The lowest plasmon is taken as the first energy at which ε₁ rises through zero with an ε₂ under 2, or under 5 if that zero is sharp. The strongest peak of energy loss can lie far higher. Over 8 eV ε₁ often grazes zero, so the plasmon can be many eV wide, and another zero could have counted. Its energy hasn't been tested against measurement."], "values": {"unscreened_plasma_energy_of_free_electrons_eV": 2.43, "lowest_plasmon_eV": 18.64, "interband_onset_eV": null, "reflectance_percent": {"450 nm": 45, "550 nm": 50, "633 nm": 53, "650 nm": 56}, "permittivity_at_633_nm": {"ε1": 0.16, "ε2": 19}, "dip_in_reflectance": {"wavelength_nm": 470, "reflectance_percent": 44}, "interband_ε2": {"0.5 eV": 21, "0.75 eV": 38, "1 eV": 23, "1.25 eV": 23, "1.5 eV": 28, "2 eV": 18, "3 eV": 17, "5 eV": 7.3}, "colour_CIELAB": {"L*": 76, "a*": -2, "b*": 4, "C*": 4}, "sunlight_absorbed_by_an_opaque_piece_percent": 48, "daylight_through_a_10_nm_film_percent": 24, "absorption_of_a_small_sphere_in_water_um2_per_um3": {"400 to 700 nm": 13, "700 to 1350 nm": 4.1}, "mean_interband_ε2_from_800_to_2500_nm": 27}, "structure": {"cell": {"a": 8.544}, "sites": [["Sc", "8c", 0.25, 0.25, 0.25], ["Rh", "2a", 0, 0, 0], ["Rh", "12d", 0.25, 0, 0.5], ["Sb", "12e", 0.314, 0, 0]], "relaxed_in": "r²SCAN", "starting_structure": "a guess, made by putting other elements into a known structure and scaling its cell"}, "ground_state": {"method": "r²SCAN", "program": "dft", "energy_above_hull_meV_per_atom": 26, "magnetic_order": "none"}, "notes_on_the_results": {"notes": ["The mean ε₁ first rises through zero at 0.48 eV, but with an ε₂ of 27 that is too damped to count as a plasmon. The lowest zero that is sharp, or has little loss, is the plasmon at 18.64 eV.", "Up to 8 eV, the mean ε₂ of the transitions between bands has local peaks of 37 at 0.8 eV and 27 at 1.6 eV. It is already over 1 at 0.3 eV, the lowest energy that is looked at, so no onset is given. A clear window, in which it stays under 1 just above the plasmon, is looked for only where the plasmon lies under 5 eV.", "Between 0.5 and 5 eV, a small sphere of it in water absorbs with its most prominent peak at 2.04 eV, where its cross-section for each volume is 12 μm² per μm³ and ε is 2.9 + 17i. By 5 eV that cross-section has risen further, to 65. The sphere's plasmon needs ε₁ near −3.5 and a small ε₂."]}, "run_times": {"this_property": ["r²SCAN single point with independent-particle optics (17 atoms, 6×6×6 k-mesh, 274 bands, k·p interpolation between the k-points): 3.5 min on 4 vCPUs (Intel Xeon)."]}}